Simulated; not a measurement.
{"formula": "TiCl3", "space_group": "C2/c", "property": "band gap", "method": {"name": "HSE06, without phonons or spin–orbit coupling", "program": "dft", "known_error": "In our tests on 44 magnetic insulators of 3d metals, HSE06 missed the measured gap, mostly an edge of absorption, by 0.7 eV on average, and was usually too wide."}, "notes": ["Whether the gap is direct is judged in the zone of the magnetic cell, which is 4 times as large as the crystal's primitive cell and folds its bands.", "Excitations within a partly filled d shell can absorb light far below this gap.", "The remaining notes are on the crystal's structure and ground state.", "r²SCAN+U+rVV10 can choose the wrong magnetic order, or give one to a crystal that really has none.", "A U can give moments to a compound with one d electron that really has none, as it does the metal SrVO₃, and VO₂, whose ions really pair."], "caution": "The crystal's structure or ground state is in some doubt; see the notes after the results.", "values": {"band_gap_eV": 2.56, "gap_type": "indirect, but nearly direct", "least_direct_gap_eV": 2.57, "sizes_of_the_largest_moments_within_atomic_spheres_μB": {"Ti": 0.82}}, "structure": {"cell": {"a": 6.11, "b": 10.896, "c": 11.623, "beta": 90.52}, "sites": [["Ti", "4e", 0, 0.0054, 0.25], ["Ti", "4e", 0, 0.3287, 0.25], ["Cl", "8f", 0.1484, 0.1672, 0.1302], ["Cl", "8f", 0.1815, 0.156, 0.6311], ["Cl", "8f", 0.1811, 0.5099, 0.6313]], "relaxed_in": "r²SCAN+U+rVV10 (U = 1.4 eV on Ti)", "starting_structure": "a measured one from the Crystallography Open Database"}, "ground_state": {"method": "r²SCAN+U+rVV10", "program": "dft", "energy_above_hull_meV_per_atom": 0, "band_gap_eV": 1.65, "magnetic_order": "antiferromagnetic"}, "notes_on_the_results": {"notes": ["The remaining notes are on the crystal's structure and ground state.", "In its magnetic order, a distortion shifts atoms by up to 0.01 Å, which is averaged out in the structure that is given."]}, "run_times": {"this_property": ["HSE06 single point with band energies (64 atoms, 4 k-points, bands at 1 k-point, spin-polarised): 3.5 min on 32 vCPUs (AMD EPYC)."]}}